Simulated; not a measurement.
{"formula": "YBi", "space_group": "P6_3/mmc", "property": "band gap", "method": {"name": "HSE06, without phonons or spin–orbit coupling, but for the values that name the coupling", "program": "dft", "known_error": "In our tests HSE06 closed several narrow gaps, of up to 0.3 eV, and an optical one of 0.75 eV. A zero can also be false where the real crystal has a lower symmetry."}, "values": {"band_gap_eV": 0.0, "band_gap_with_spin_orbit_eV": 0.0}, "measured": ["Measured on YBi (Fm-3m): band gap 0 eV (metallic, no gap)."], "structure": {"cell": {"a": 4.422, "c": 7.563}, "sites": [["Y", "2a", 0, 0, 0], ["Bi", "2c", "1/3", "2/3", 0.25]], "relaxed_in": "r²SCAN+rVV10", "starting_structure": "a calculated one from the Alexandria database"}, "ground_state": {"method": "r²SCAN+rVV10", "program": "dft", "energy_above_hull_meV_per_atom": 65, "band_gap_eV": 0.0, "band_gap_with_spin_orbit_eV": 0.0, "magnetic_order": "none"}, "notes_on_the_results": {"notes": ["When HSE06 is made self-consistent with spin–orbit coupling, there is still no gap.", "The remaining notes are on the crystal's structure and ground state.", "The crystal lies 65 meV per atom above another structure of this formula, one from the Materials Project in space group Fm-3m.", "Spin–orbit coupling takes the ground state's density of states at the Fermi level from 0.14 to 0.17 per eV per atom."]}, "run_times": {"this_property": ["HSE06 single point with band energies (4 atoms, 144 k-points, bands at 1 k-point): 11 s on 16 vCPUs (AMD EPYC).", "r²SCAN+SOC single point with band energies (4 atoms, 320 k-points, with a search for the band edges over many further k-points): 4 s on 16 vCPUs (AMD EPYC).", "HSE06+SOC single point (4 atoms, 144 k-points): 51 s on 16 vCPUs (AMD EPYC).", "r²SCAN single point, 2 runs (4 atoms): 3 s (75 k-points) and 11 s (2,025 k-points) on 4 vCPUs (Intel Xeon).", "r²SCAN single point with band energies (4 atoms, 486 k-points, bands at 155 k-points): 10 s on 4 vCPUs (Intel Xeon).", "Together these used 19 vCPU-minutes."]}}